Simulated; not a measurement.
{"formula": "Ti5Rh3", "space_group": "P4/mmm", "property": "electric field gradients and quadrupole couplings", "method": {"name": "r²SCAN", "program": "dft", "known_error": "In our tests on 74 crystals, 83 quadrupole couplings of various elements lay typically 10% from the measured ones, and within 25% four times in five, though small ones can be far off."}, "notes": ["The gradients are for atoms at rest. Vzz is the tensor's principal value of largest size. A coupling is the size of eQVzz/h, for the isotope's tabulated quadrupole moment Q (Stone, IAEA, INDC(NDS)-0833, 2021). A site's number counts its element's sites in the structure's order."], "caution": "Some of these results are doubtful; see the notes after them.", "values": {"sites": {"Ti1": {"Vzz_1e21_V_per_m2": 0.26, "asymmetry": 0.0, "Vzz_axis": "along c", "isotope": "49Ti", "quadrupole_coupling_size_MHz": 1.57, "highest_NQR_line_MHz": 0.336}, "Ti2": {"Vzz_1e21_V_per_m2": 1.32, "asymmetry": 0.0, "Vzz_axis": "along c", "isotope": "49Ti", "quadrupole_coupling_size_MHz": 7.89, "highest_NQR_line_MHz": 1.69}, "Ti3": {"Vzz_1e21_V_per_m2": 1.42, "asymmetry": 0.0, "Vzz_axis": "along c", "isotope": "49Ti", "quadrupole_coupling_size_MHz": 8.46, "highest_NQR_line_MHz": 1.81}, "Rh1": {"Vzz_1e21_V_per_m2": -2.96, "asymmetry": 0.0}, "Rh2": {"Vzz_1e21_V_per_m2": -2.68, "asymmetry": 0.0}}}, "structure": {"cell": {"a": 3.072, "c": 12.821}, "sites": [["Ti", "1a", 0, 0, 0], ["Ti", "2g", 0, 0, 0.2438], ["Ti", "2h", 0.5, 0.5, 0.377], ["Rh", "1b", 0, 0, 0.5], ["Rh", "2h", 0.5, 0.5, 0.1177]], "relaxed_in": "r²SCAN", "starting_structure": "a calculated one from the Alexandria database"}, "ground_state": {"method": "r²SCAN", "program": "dft", "energy_above_hull_meV_per_atom": 11, "magnetic_order": "none"}, "notes_on_the_results": {"notes": ["At Ti1, a coarser mesh of k-points changes the gradient by 6%.", "At Rh1 and Rh2, a coarser mesh of k-points may change the gradient by up to a quarter, or by 0.04 × 10²¹ V/m² where it is small."]}, "run_times": {"this_property": ["r²SCAN single point with electric field gradients (8 atoms, 3,200 k-points): 21 s on 16 vCPUs (AMD EPYC).", "r²SCAN single point with electric field gradients (8 atoms, 1,536 k-points): 31 s on 4 vCPUs (AMD EPYC).", "Together these used 7.7 vCPU-minutes."]}}